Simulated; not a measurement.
{"property": "capture of carriers at a defect's level", "host": "β-Si₃N₄", "formula": "Si3N4", "space_group": "P6_3/m", "defect": "Ti on a site of Si next to a vacancy of N", "symbol": "Ti_Si–v_N", "level": "(-1/-2)", "lies_on": "site 1 of N's 2 kinds (3 Si at a mean 1.73 Å in the crystal)", "method": "Every value is calculated by DFT, and not measured, in our plane-wave PAW DFT code. Each is under its method's name: the screened hybrid HSE06; DD-r²SCAN, which is r²SCAN with a share of 1/ε∞ = 0.248 of unscreened exact exchange; the middle-range hybrid HISS; or plain r²SCAN, whose gap is too narrow. The cell has 168 sites, on r²SCAN's lattice, with one mean-value k-point and smooth cutoffs centred on 480 eV (HSE06 and HISS) and 510 eV (DD-r²SCAN and r²SCAN). Each charge's start came from a search of many sites, shapes and spins in r²SCAN and HSE06, on an earlier build. HSE06 relaxed those starts. To find two states that a downhill path joins, one charge's structure is then given the other charge and relaxed. Each method relaxed both states at those spins, and followed each along the line through the minima, with closed shells kept unpolarised. Lower electronic states were searched for at both minima's structures, and not at the other points. The points take a looser SCF tolerance than the default, which moved a test's energy by under 0.2 meV. Where the carrier leaves its orbital on the defect, the difference of the two curves is extended as a straight line. Levels have Kumagai and Oba's correction (Phys. Rev. B 89, 195205), and count from that method's own band edges. The ions beyond the cell are added, as a second vibration that a point charge displaces, to the relaxation energies, Huang–Rhys factors, light, barriers and cross-sections. Cross-sections follow Alkauskas, Yan and Van de Walle (Phys. Rev. B 90, 075202), on each method's anharmonic curves. All take HSE06's electron–phonon coupling with the bands within 26 meV of the edge, uncorrected for the cell's charge, and a point charge's Sommerfeld factor at HSE06's harmonic mean mass. That analysis is by our own code. There is no spin–orbit coupling, dispersion term, vibrational entropy or narrowing of the gap by vibrations.", "lab_check": {"result": "This kind missed most of the marks that were set before it was compared with measurements. Only its levels passed. The figures are HSE06's, mostly for Si, Ge and GaN, and no gate oxide or silicon nitride was checked.", "levels": "Passed in HSE06 and DD-r²SCAN, and missed in the other two. 55 of 57 were found, and missed by 0.13 eV on average (10% of the gap), and by up to 0.67. DD-r²SCAN's missed by 0.13, HISS's by 0.18 and r²SCAN's by 0.28. Differences within a host missed by 0.14 eV, which is 90% of their mean size, though those over 0.2 eV had the right sign in 93% of pairs. The only three in oxides (Ga₂O₃ and ZnO) were all about 0.4 eV too shallow (34 to 71% of their depth). HSE06's gaps of GaN and AlN are 8% too narrow, and the other hybrids' 5 to 16% too wide. Oxides' gaps may be further off.", "relaxation_energies": "Missed. 20 were too large by 0.17 eV on average (53% of the measured mean), as an offset and not a factor, and the other hybrids' were larger still. In GaN about 0.07 eV of that comes from how the measured ones are defined. Changes within a host were good to 28%, and those over 0.1 eV had the right sign in 96% of pairs. Ten phonon energies were 37% too low, largely as they leave out the ions beyond the cell.", "light": "Missed. All 16 energies were too low, by 0.45 eV on average (17%; DD-r²SCAN's missed by 12% and HISS's by 11%) and by up to 1.3 in ZnO, though changes over 0.2 eV within a host all had the right sign. Ten widths in GaN were within 11% on average, but their order was unreliable.", "cross_sections": "Missed badly. 30 of 44 got a value. The 16 that release under three times their relaxation energy were off by a median factor of 10, and by up to 10⁵. The other 14 were off by a median factor of about 6,000, and by up to 10¹⁰ or more, nearly all too low, as were all 7 at attractive centres.", "barriers": "Missed. The cross-sections' own had a value for only 11, which missed by 0.02 eV on average, or as much as their size. Of the 16 classical barriers on the curves, 8 were under 0.1 eV, and the rest were 0.12 to 2.3 eV. So a high barrier or a small cross-section here doesn't show that the real capture is slow."}, "known_error": "A random sample, of 69 levels of 25 defects, was repeated in HSE06 in a cell about twice as large, at one k-point. In gaps over 2 eV the levels moved by 0.3% of the gap on average, the relaxation energies by 1.5% of their mean and the barriers by 5% of theirs. In narrower gaps those were 1.3%, 7% and 27%, the last mostly in a few cases. Cross-sections typically moved under twofold, but at worst by over 10⁵ (in Ge). By the later, fuller set of those repeats, about one in nine distances between the minima, and one in seven Huang–Rhys factors, moved by 10% or more. Searching 26 crossings in all coordinates changed their barriers by about 20% of their mean, and lowered 5 by over 0.1 eV. In a small cell, VASP's HSE06 repeated 172 sums of the two relaxation energies to 0.3% of their mean in the wider gaps, and to 0.5% in the narrower. In one more it ended in another electronic state, and was 55% higher. A barrier that rests on an extended curve is rough. Searching 61 defects again, with three times the random moves, found a lower state at 7 of their 183 stable charges (4%).", "definitions": "Q is the mass-weighted distance along the straight line from the higher charge's minimum (x = 0) to the lower's (x = 1). A charge's relaxation energy is its energy at the other's structure above its own minimum. Its phonon energy is from the cell's curvature along Q about that minimum, and its Huang–Rhys factor counts the phonons in its relaxation. A barrier on the curves is the least classical energy at which the two states meet, with the carrier at its band's edge. Tunnelling or a crossing off the line can make a real activation energy far lower, and a repulsive centre's field adds to it. Marcus's is (released − λ)²/4λ, for the mean relaxation energy λ, where the two are within twofold. A capture is inverted if it releases more than the final charge's relaxation energy. Light's energies are vertical ones, between the level and that band's edge. They're given where they lie in the gap and both charges keep the carrier on the defect, and don't show that it glows. A width is at half height, for a Gaussian. It takes one vibration along the line for all those in the cell, and so is narrower than they would give wherever soft and stiff ones both take part. A cross-section is for direct capture by many phonons alone, into one final structure, and is the coefficient over √(3kT/m), with the density-of-states mass. It leaves out capture through excited or hydrogen-like states, other vibrations, Auger capture and light, so a real one can be far larger. The carrier is taken to be in its band, though many oxides trap holes by themselves. A host's atom between the sites, with an empty site beside it, has sometimes just swung aside by about 1 Å, with its bonds whole. A small v is a vacancy.", "notes_with_values_in_HSE06_unless_they_name_another_method": ["Some of these results are doubtful; see the notes after them."], "band_gap_eV": {"HSE06": 5.77, "DD-r²SCAN": 6.95, "HISS": 6.62, "r²SCAN": 4.99}, "level_above_valence_band_eV": {"HSE06": 4.17, "DD-r²SCAN": 4.62, "HISS": 4.52, "r²SCAN": 3.64}, "distance_between_the_minima_u½Å": {"HSE06": 1.01, "DD-r²SCAN": 1.02, "HISS": 1.04, "r²SCAN": 0.97}, "longest_move_of_an_atom_Å": {"HSE06": 0.1, "DD-r²SCAN": 0.1, "HISS": 0.09, "r²SCAN": 0.1}, "part_of_each_relaxation_energy_from_ions_beyond_the_cell_eV": 0.21, "states": [{"charge": -1, "net_spin_μB": 0, "structure_in_HSE06": "One Ti lies 0.48 Å from a 4-fold site of Si, with 3 N at 1.96 to 2.08 Å and 1 Si at 2.51 Å. A 3-fold site of N is empty, 1.29 Å from the Ti.", "relaxation_energy_eV": {"HSE06": 0.64, "DD-r²SCAN": 0.66, "HISS": 0.67, "r²SCAN": 0.62}, "phonon_energy_meV": {"HSE06": 60, "DD-r²SCAN": 62, "HISS": 61, "r²SCAN": 61}, "Huang_Rhys_factor": {"HSE06": 8.7, "DD-r²SCAN": 9.0, "HISS": 9.2, "r²SCAN": 8.4}}, {"charge": -2, "net_spin_μB": 1, "structure_in_HSE06": "One Ti lies 0.57 Å from a 4-fold site of Si, with 3 N at 2.06 to 2.14 Å and 2 Si at 2.42 to 2.54 Å. A 3-fold site of N is empty, 1.19 Å from the Ti.", "relaxation_energy_eV": {"HSE06": 0.64, "DD-r²SCAN": 0.67, "HISS": 0.68, "r²SCAN": 0.63}, "phonon_energy_meV": {"HSE06": 60, "DD-r²SCAN": 61, "HISS": 60, "r²SCAN": 61}, "Huang_Rhys_factor": {"HSE06": 8.9, "DD-r²SCAN": 9.3, "HISS": 9.5, "r²SCAN": 8.5}}], "electron_capture": {"reaction": "Ti_Si–v_N(-1) + e⁻ → Ti_Si–v_N(-2)", "centre": "repulsive", "energy_released_eV": {"HSE06": 1.6, "DD-r²SCAN": 2.33, "HISS": 2.11, "r²SCAN": 1.35}, "Marcus's_barrier_eV": {"HSE06": 0.36, "DD-r²SCAN": 1.04, "HISS": 0.76, "r²SCAN": 0.21}, "emitted_light_eV": {"HSE06": 0.95, "DD-r²SCAN": 1.66, "HISS": 1.43, "r²SCAN": 0.72}, "its_width_at_0_K_eV": {"HSE06": 0.54, "DD-r²SCAN": 0.56, "HISS": 0.56, "r²SCAN": 0.54}, "absorbed_light_that_frees_the_carrier_eV": {"HSE06": 2.23, "DD-r²SCAN": 2.99, "HISS": 2.77, "r²SCAN": 1.97}, "doubts_on_the_cross_section": "The coupling along the line is very weak, as it is where symmetry forbids it, so other vibrations, or a band just past the edge, may carry the capture. With the coupling at Ti_Si–v_N(-1) instead, HSE06 gives under 1e-24 cm².", "direct_multiphonon_cross_section_at_300_K_cm²": {"HSE06": 3.8e-23, "DD-r²SCAN": "under 1e-24", "HISS": "under 1e-24", "r²SCAN": 2.7e-22}, "in_HSE06": {"coupling_eV_per_u½Å": 0.0013, "coupling_taken_at": "Ti_Si–v_N(-2)", "Sommerfeld_factor_at_300_K": 0.0019, "coefficient_at_300_K_cm³_per_s": 5.3e-16, "cross_section_cm²": {"150 K": 4.2e-24, "450 K": 1.5e-22}, "its_activation_energy_near_300_K_eV": 0.08}}, "hole_capture": {"reaction": "Ti_Si–v_N(-2) + h⁺ → Ti_Si–v_N(-1)", "centre": "attractive", "energy_released_eV": {"HSE06": 4.17, "DD-r²SCAN": 4.62, "HISS": 4.52, "r²SCAN": 3.64}, "barrier_on_the_curves_eV": {"HSE06": "over 2.5", "DD-r²SCAN": "over 2.5", "HISS": "over 2.5", "r²SCAN": "over 2.5"}, "Marcus's_barrier_eV": {"HSE06": "over 2.5", "DD-r²SCAN": "over 2.5", "HISS": "over 2.5", "r²SCAN": "over 2.5"}, "emitted_light_eV": {"HSE06": 3.53, "DD-r²SCAN": 3.96, "HISS": 3.85, "r²SCAN": 3.02}, "its_width_at_0_K_eV": {"HSE06": 0.54, "DD-r²SCAN": 0.55, "HISS": 0.55, "r²SCAN": 0.54}, "absorbed_light_that_frees_the_carrier_eV": {"HSE06": 4.81, "DD-r²SCAN": 5.29, "HISS": 5.2, "r²SCAN": 4.27}, "doubts_on_the_cross_section": "In HSE06 the capture releases over three times its relaxation energy, where one vibration gives far too little, and other routes usually take over. An attractive centre often captures much faster through its hydrogen-like states.", "direct_multiphonon_cross_section_at_300_K_cm²": {"HSE06": "under 1e-24", "DD-r²SCAN": "under 1e-24", "HISS": "under 1e-24", "r²SCAN": "under 1e-24"}, "in_HSE06": {"coupling_eV_per_u½Å": 0.014, "coupling_taken_at": "Ti_Si–v_N(-1)", "Sommerfeld_factor_at_300_K": 41.0}}, "agreement_between_methods": {"the_level_lies": {"in the gap's upper half": "HSE06, DD-r²SCAN, HISS and r²SCAN"}, "the_lower_barrier_on_the_curves_is": {"the electron's": "HSE06, DD-r²SCAN, HISS and r²SCAN"}, "the_electron's_capture_is": {"inverted": "HSE06, DD-r²SCAN, HISS and r²SCAN"}, "the_hole's_capture_is": {"inverted": "HSE06, DD-r²SCAN, HISS and r²SCAN"}, "range_of_λ_among_the_hybrids_as_percent_of_its_mean": 5}, "atoms_in_HSE06": {"orbital_that_takes_the_carrier": "By Löwdin's projections at x = 0.5 and one k-point, which can make like atoms differ, it has 81% on Ti1 (mostly d), and 0% on the half of the atoms that is furthest from the defect.", "bonds_and_near_distances_that_change_most_Å_from_-1_to_-2": ["N2–Ti1 1.957 → 2.058", "N1–Ti1 1.957 → 2.057", "Si2–Ti1 2.509 → 2.415", "N3–Ti1 2.077 → 2.136", "Si1–Ti1 2.579 → 2.538", "N2–Si3 1.703 → 1.666", "N1–Si4 1.703 → 1.666"], "shortest_distances_between_a_vacancy's_neighbours_Å": ["Si–Ti 2.51 → 2.42 (3.00 in the perfect crystal)", "Si–Ti 2.58 → 2.54 (3.00 in the perfect crystal)", "Si–Si 2.95 → 2.95 (3.00 in the perfect crystal)"], "columns": "atom | place at x = 0, in Å from the defect's middle | move to x = 1, in Å | moments at x = 0 and 1, in μB | Bader charges likewise", "nearest_atoms": ["Ti1 | -0.16 -0.62 0.00 | 0.02 0.09 0.00 | 0.00 0.79 | 1.80 1.60", "Si1 | 1.69 1.18 0.00 | 0.02 0.03 0.00 | 0.00 -0.01 | 2.04 1.92", "Si2 | -1.22 1.65 0.00 | 0.01 -0.01 0.00 | 0.00 0.05 | 2.06 1.91", "N1 | -0.94 -1.52 1.55 | -0.02 -0.05 0.02 | 0.00 0.02 | -2.20 -2.29", "N2 | -0.94 -1.52 -1.55 | -0.02 -0.05 -0.02 | 0.00 0.02 | -2.20 -2.29", "N3 | 1.58 -1.76 0.00 | 0.03 0.00 0.00 | 0.00 0.01 | -2.25 -2.28", "Si3 | -2.26 -2.59 -1.46 | -0.01 0.00 0.00 | 0.00 0.01 | 3.19 3.19", "Si4 | -2.26 -2.59 1.46 | -0.01 0.00 0.00 | 0.00 0.01 | 3.19 3.19"]}, "curves_in_HSE06": {"columns": "x | Q in u½Å | the cell's energy in eV above its own minimum, of Ti_Si–v_N(-1) | of Ti_Si–v_N(-2). Brackets mark a point that the curve leaves out, as one charge's electrons are changing their state there or before it, and a dash one that wasn't obtained.", "points": ["-2.35 | -2.37 | 2.603 | (4.823)", "-1.74 | -1.75 | 1.405 | (3.292)", "-1.15 | -1.16 | 0.606 | 2.041", "-0.56 | -0.57 | 0.144 | 1.076", "0.00 | 0.00 | 0.000 | 0.436", "0.25 | 0.25 | 0.027 | 0.244", "0.50 | 0.50 | 0.109 | 0.108", "0.75 | 0.75 | 0.244 | 0.027", "1.00 | 1.01 | 0.430 | 0.000", "1.57 | 1.58 | 1.043 | 0.138", "2.19 | 2.20 | 1.999 | 0.596", "2.83 | 2.85 | 3.288 | 1.396", "3.51 | 3.53 | 4.977 | 2.597"]}, "host_crystal": {"primitive_cell_Å": ["0.0000 0.0000 -2.9061", "3.8027 -6.5865 0.0000", "-7.6055 0.0000 0.0000"], "supercell_matrix": [[0, 2, 1], [0, 1, -1], [-4, -1, 0]], "nearest_image_Å": 13.2, "means_over_directions_in_r²SCAN": {"optical_permittivity": 4.02, "static_permittivity": 7.75, "mean_longitudinal_optical_phonon_meV": 130}, "masses_of_one_band_and_valley_in_HSE06": {"electron": {"density_of_states": 0.71, "harmonic_mean": 0.47}, "hole": {"density_of_states": 1.0, "harmonic_mean": 0.96}}}, "notes_on_the_results": {"notes_with_values_in_HSE06_unless_they_name_another_method": ["This Ti_Si–v_N(-2) lies 0.26 eV above the lowest that was found at that charge, which lies on site 2 of N's 2 kinds (3 Si at a mean 1.74 Å in the crystal). The level between the two charges' lowest states, which needs a change of site, is at 3.91 eV from the valence band's edge."]}, "run_times": ["HSE06 relaxation and search for lower electronic states in our DFT code, 4 runs (167 atoms): 23 to 29 s each on one H100.", "HSE06 in our DFT code: both charges' relaxations, the points of both curves, and the searches for lower electronic states (167 atoms): 157 s on one H100.", "HSE06 relaxation of the perfect supercell, and band edges in the primitive cell, in our DFT code (168 atoms): 27 s on one H200.", "HSE06 electron–phonon couplings with the band edges in our DFT code (167 atoms): 115 s on one H100.", "DD-r²SCAN in our DFT code: both charges' relaxations, the points of both curves, and the searches for lower electronic states (167 atoms): 194 s on one H100.", "DD-r²SCAN relaxation of the perfect supercell, and band edges in the primitive cell, in our DFT code (168 atoms): 17 s on one H200.", "HISS in our DFT code: both charges' relaxations, the points of both curves, and the searches for lower electronic states (167 atoms): 213 s on one H100.", "HISS relaxation of the perfect supercell, and band edges in the primitive cell, in our DFT code (168 atoms): 37 s on one H200.", "r²SCAN in our DFT code: both charges' relaxations, the points of both curves, and the searches for lower electronic states (167 atoms): 608 s on 32 vCPUs (AMD EPYC 9755).", "r²SCAN relaxation of the perfect supercell, and band edges in the primitive cell, in our DFT code (168 atoms): 12 s on 32 vCPUs (AMD EPYC)."]}